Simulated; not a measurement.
{"formula": "Pd3PtAu", "space_group": "P2_1/c", "property": "relaxed structure and formation energy", "method": {"name": "r²SCAN", "program": "our DFT code", "known_error": "On alloys and other crystals with few anions or none in our tests, it missed measured formation enthalpies by 0.05 eV per atom and volumes by 1.5% on average. Its competing phases and elements may have used any of our builds. Put on one zero, their energies agreed within 0.13 meV per atom in nine of ten, but about one magnetic run in fifty ended in another state."}, "notes": ["A learned potential took the relaxation's first steps, and DFT finished it. No distortion of lower symmetry was looked for, except any that an order of spins or orbitals brings, so the crystal may be unstable against one.", "The values with spin–orbit coupling rest on a further run, with no atom moved and the spins started along c. All the others leave it out. In our tests on six compounds, our DFT code and VASP differed by 0.01 eV per atom on average in the coupling's effect on the formation energy.", "The hull is built from a list of measured and predicted phases of these elements, in the same method. Most of those were relaxed by a learned potential and then loosely by DFT, which in a few left the potential's cell as it was.", "In our tests the cohesive energies of 22 transition metals missed by 0.4 eV per atom on average, and a compound carries its elements' errors in proportion.", "The states at the Fermi level are averaged over about 0.1 eV.", "A label such as Pd1 counts that element's sites, in the structure's order.", "The formation energy is relative to fcc Pd (ferromagnetic in r²SCAN, unlike the real metal; the moments lower that metal by about 10 meV per Pd atom), fcc Pt and fcc Au.", "Our list of phases has no other structure of this formula, so none was compared."], "caution": "Some of these results are doubtful; see the notes after them.", "values": {"formation_energy_eV_per_atom": -0.036, "energy_above_hull_meV_per_atom": 27, "cohesive_energy_eV_per_atom": 4.32, "band_gap_eV": 0.0, "states_at_fermi_level_per_eV_per_atom": 1.15, "unenhanced_sommerfeld_coefficient_mJ_per_K2_per_mol_of_atoms": 2.72, "density_g_per_cm3": 15.24, "volume_Å3_per_atom": 15.5, "magnetic_order": "ferromagnetic", "kind_of_order_is_decided_in_this_method": true, "net_moment_μB_per_formula_unit": 1.33, "formation_energy_with_spin_orbit_eV_per_atom": -0.048, "band_gap_with_spin_orbit_eV": 0.0, "dimensions_of_bonding": 3, "is_polar": false, "nearest_neighbours_Å": {"Pt–Pt": 2.72, "Pd–Pd": 2.73, "Pd–Pt": 2.74, "Pd–Au": 2.78}, "neighbours": {"Pd1": "3 Pt (1 at 2.76, 1 at 2.77 and 1 at 2.79 Å), 7 Pd at 2.77 to 2.81 Å and 2 Au at 2.81 and 2.82 Å [cuboctahedron]", "Pd2": "6 Pd at 2.73 to 2.84 Å, 3 Pt (1 at 2.74 and 2 at 2.80 Å) and 3 Au (1 at 2.80, 1 at 2.81 and 1 at 2.84 Å) [cuboctahedron]", "Pd3": "5 Pd at 2.77 to 2.84 Å, 4 Au at 2.78 to 2.81 Å and 3 Pt (1 at 2.78, 1 at 2.83 and 1 at 2.85 Å) [cuboctahedron]", "Pt": "1 Pt at 2.72 Å, 9 Pd at 2.74 to 2.85 Å and 2 Au at 2.81 and 2.83 Å [cuboctahedron]", "Au": "9 Pd at 2.78 to 2.84 Å, 2 Pt at 2.81 and 2.83 Å and 1 Au at 2.84 Å [cuboctahedron]"}, "lowest_mixture_of_other_formulas": [{"formula": "PdAu", "space_group": "I4_1/amd", "share_of_atoms": 0.4, "formation_energy_eV_per_atom": -0.111, "structure_is_from": "our own calculations"}, {"formula": "Pd5Pt3", "space_group": "R-3m", "share_of_atoms": 0.4, "formation_energy_eV_per_atom": -0.035, "structure_is_from": "Alexandria"}, {"formula": "Pd3Pt", "space_group": "Cmmm", "share_of_atoms": 0.2, "formation_energy_eV_per_atom": -0.026, "structure_is_by_analogy": true}], "energy_above_that_mixture_meV_per_atom": 27}, "structure": {"cell": {"a": 6.835, "b": 5.599, "c": 9.282, "beta": 119.22}, "sites": [["Pd", "4e", 0.0029, 0.1258, 0.2487], ["Pd", "4e", 0.1942, 0.6239, 0.0487], ["Pd", "4e", 0.3992, 0.1251, 0.851], ["Pt", "4e", 0.1934, 0.1233, 0.0456], ["Au", "4e", 0.4029, 0.6275, 0.8486]], "relaxed_in": "r²SCAN", "before_relaxation": {"source": "a calculated one from the Alexandria database", "space_group": "P2_1/c", "cell": {"a": 6.894, "b": 5.671, "c": 9.343, "beta": 119.31}, "sites": [["Pd", "4e", 0.0026, 0.1255, 0.2485], ["Pd", "4e", 0.194, 0.6242, 0.0483], ["Pd", "4e", 0.3987, 0.1247, 0.8505], ["Pt", "4e", 0.194, 0.1236, 0.0457], ["Au", "4e", 0.4025, 0.6273, 0.8486]]}}, "notes_on_the_results": {"notes": ["DFT often gives a metal weak moments that the real one lacks, so this one's may not be real.", "Its states at the Fermi level have no value with spin–orbit coupling, since the ground state and the further runs with it and without it don't all have the same net moment, which may or may not be the coupling's doing.", "The moments vanish in a run with spin–orbit coupling, so the magnetic order that is given may exist only without it."]}, "run_times": {"relaxation_and_ground_state": ["The learned potential PET-MAD, first guess at the structure, which DFT may not use (20 atoms): 8 s on 4 vCPUs (AMD EPYC).", "Our DFT code, r²SCAN single point (20 atoms, 36 k-points, spin-polarised): 73 s on 4 vCPUs (Intel Xeon).", "Our DFT code, r²SCAN single point, 47 runs (20 atoms): from 16 s (150 k-points, light settings) to 3.0 min (150 k-points, spin-polarised, light settings) on 16 vCPUs, summing to 73 min.", "Our DFT code, r²SCAN relaxation, 2 runs (20 atoms, 5 steps): 41 s (288 k-points) and 98 s (120 k-points, spin-polarised) on 16 vCPUs (Intel Xeon).", "Our DFT code, r²SCAN single point, 26 runs (spin-polarised, light settings): from 2.2 min (40 atoms, 80 k-points) to 12 min (20 atoms, 150 k-points) on 16 vCPUs (Intel Xeon), summing to 2.6 h.", "Our DFT code, r²SCAN single point with band energies (20 atoms, 288 k-points, bands at 213 k-points, spin-polarised): 86 s on 16 vCPUs (Intel Xeon).", "Our DFT code, r²SCAN single point with density of states (20 atoms, 80 k-points, 640-point k-mesh for the density of states, spin-polarised): 1.9 min on 16 vCPUs (Intel Xeon).", "Our DFT code, r²SCAN+SOC single point with density of states, 2 runs (20 atoms, 80 k-points, 640-point k-mesh for the density of states): 8.7 to 9.4 min each on 16 vCPUs (Intel Xeon).", "Our DFT code, r²SCAN+SOC single point with density of states (20 atoms, 80 k-points, 640-point k-mesh for the density of states): 55 min on 32 vCPUs (Intel Xeon).", "Together these used 96 vCPU-hours."]}}